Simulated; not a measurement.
{"material": "amorphous SiO₂/largely crystalline HfO₂ with an oxide layer of 50% Ba and 50% Sr", "family": "dipole layers between amorphous silica and largely crystalline hafnia", "design": {"dopant": "Ba", "codopant": "Sr", "share": 50}, "added_cations_1e14_per_cm2": {"Ba": 3.63, "Sr": 3.63}, "method": "Learned potentials made this structure. NEP89 quenched the two films, and PET-MAD relaxed them, and then, with every mass set to 25 u, melted the middle of the stack at 5000 K, held it at 3200 K for 4.5 ps, cooled it to 1400 K in 9 ps and then to 100 K, and relaxed it. r²SCAN at 500 eV (PAW, Γ point, dipole correction) then relaxed it for up to 12 steps, towards 0.12 eV/Å. Atoms tagged 0 stayed where the potentials put them, and those tagged 2 moved as one body. The undoped stacks' and crystalline oxides' values were calculated beforehand in the DFT code, with the same PAW files. A threshold shift is the vacuum step of a blank, which is the same stack with a layer of HfO₂, less this stack's.", "check_against_measurements": "This method missed its check: for six elements, differences between mean shifts were 0.32 V off, where 0.25 was allowed and predicting no change gives 0.44. That supports a large change's direction, and not its size. The other quantities are unchecked. No measured shift was compared for Ba. Measured with Sr alone, in other stacks: the most negative of five caps of unknown dose (Kirsch et al., Applied Physics Letters, 2008), whose shifts were 0.25 to 0.6 V in size (Sivasubramani et al., VLSI Symposium 2007).", "limits": "There is no silicon channel, gate metal or fixed charge, and the layer was put at the interface by hand. The potentials have no explicit long-range electrostatics. PET-MAD's energies favour large dipoles more than r²SCAN's do, so it probably exaggerates differences between layers. The slab's free faces can set its gap. The melt's height is fixed by an assumed volume for each oxide, which the added thickness mostly repeats.", "note": "This is one small glass. Its step scatters from glass to glass by 0.6 to 1.2 V, depending on the layer, so only the mean of many is a prediction. A state's shares are as the DFT code divides it among the atoms, and another division would give other shares.", "zero_of_the_shifts": "The blank only adds HfO₂ to HfO₂, which should shift nothing, yet its vacuum step lies 0.26 ± 0.05 V from that of the stack with no layer, for an unknown cause. So the zero of these shifts is unsure by about that much, and those from the blank were mostly more negative than the measured ones.", "threshold_shift_of_all_cells_V": {"mean": -1.174, "standard_error": 0.09, "cells": 127, "mean_from_the_stack_with_no_layer": -0.912}, "r2SCAN": {"vacuum_step_hafnia_less_silica_eV": -0.073, "slab_gap_eV": 4.016, "highest_filled_state_shares": {"Si": 0.0, "O": 0.95, "Hf": 0.04, "Ba": 0.0, "Sr": 0.0}, "lowest_empty_state_shares": {"Si": 0.16, "O": 0.65, "Hf": 0.05, "Ba": 0.06, "Sr": 0.07}, "threshold_shift_V": -1.71, "largest_force_left_eV_per_angstrom": 0.107, "dopants": {"Ba": {"effective_coordination_number": 5.56, "oxygen_bond_angstrom": 2.702, "share_of_its_oxygens_on_Si": 0.55, "share_of_its_oxygens_on_Hf": 0.5}, "Sr": {"effective_coordination_number": 5.28, "oxygen_bond_angstrom": 2.519, "share_of_its_oxygens_on_Si": 0.63, "share_of_its_oxygens_on_Hf": 0.42}}, "Si_O_Si_bridges": 43, "oxygens_on_one_Si": 11, "O_O_bonds": 0}, "structure_from_the_learned_potentials": {"cell_angstrom": [10.5, 10.5, 29.0], "elements": "Si Si Si O O Si O Si O O O O O Si O Si O Si O O O Si O O Si O O O O O Si Si Si O Si Si O Si O O O O Si O Si O O O O O Si Si O O O Si Si O O O Si O O Si O O O O O O O O O O Hf O Hf Hf Hf O O Hf O O O O O O Hf Hf O Hf Hf O O Hf Hf O O Hf Hf Hf O O O Hf O Hf O Hf Hf O O O O O Hf O O Hf O O O O O O O O O O Hf O O O O O Hf O O Hf O O O Hf Ba Sr O Sr Sr O O Ba O Ba Sr Ba O O O O", "tags": "0111111110000101010111011111001000110011111001111100000000010000100101112111222211211221122121221212212121112212111211221111212112112221212222211111111111111111", "positions_angstrom": [[6.223, 4.49, 6.378], [5.944, 4.414, 9.456], [8.236, 2.637, 10.578], [4.887, 3.973, 12.769], [6.536, 7.999, 13.636], [1.474, 5.566, 10.844], [0.939, 4.733, 9.514], [7.713, 7.681, 12.562], [7.14, 7.144, 11.17], [4.187, 0.811, 5.727], [7.568, 8.087, 5.829], [6.368, 3.982, 7.906], [7.666, 4.291, 5.63], [3.77, 8.594, 16.236], [9.73, 7.758, 7.31], [4.186, 9.575, 10.999], [4.166, 2.169, 7.922], [10.204, 9.275, 12.533], [9.373, 4.705, 7.565], [6.604, 9.347, 10.335], [6.405, 5.744, 14.975], [10.376, 6.442, 13.426], [4.89, 8.663, 6.183], [0.404, 5.639, 12.072], [6.259, 7.335, 15.139], [5.691, 5.973, 9.625], [7.255, 8.039, 16.18], [4.548, 8.133, 10.337], [3.679, 10.112, 8.021], [10.27, 10.38, 7.038], [7.271, 10.332, 9.262], [9.988, 9.17, 8.052], [6.169, 7.696, 6.638], [6.127, 0.39, 8.203], [6.075, 7.621, 9.894], [3.866, 3.646, 11.556], [9.416, 6.224, 5.281], [9.2, 7.764, 5.776], [9.581, 3.06, 9.707], [2.912, 2.379, 11.847], [0.355, 8.019, 13.34], [8.717, 6.503, 13.143], [1.376, 8.591, 10.179], [8.571, 9.499, 8.729], [10.389, 3.931, 8.577], [2.476, 9.047, 15.426], [7.81, 1.197, 9.971], [7.211, 3.885, 10.373], [1.726, 7.05, 10.27], [8.571, 9.09, 12.607], [9.216, 4.729, 5.934], [3.746, 9.859, 6.401], [6.428, 7.874, 8.262], [5.076, 3.48, 5.773], [2.205, 9.547, 5.86], [0.645, 10.102, 5.705], [0.906, 2.618, 6.035], [0.977, 9.071, 8.672], [0.717, 1.18, 5.233], [4.682, 3.597, 10.113], [3.995, 2.358, 6.301], [5.842, 6.102, 6.34], [2.51, 2.918, 5.909], [4.596, 0.791, 8.684], [4.423, 0.563, 10.252], [0.59, 2.769, 7.655], [10.373, 3.712, 5.358], [2.493, 9.548, 10.859], [10.183, 8.895, 5.01], [4.525, 9.842, 12.52], [0.272, 0.183, 12.971], [2.834, 4.956, 11.417], [9.715, 4.552, 22.168], [7.578, 0.44, 15.947], [2.702, 7.128, 19.751], [1.886, 1.919, 15.332], [0.966, 0.416, 22.461], [6.215, 8.325, 23.558], [2.711, 3.078, 23.56], [6.215, 9.799, 22.169], [7.972, 6.261, 20.22], [2.599, 1.792, 19.854], [6.215, 1.826, 21.976], [0.985, 0.537, 20.278], [4.34, 3.052, 19.866], [4.463, 1.782, 23.933], [0.965, 1.787, 23.933], [6.167, 0.692, 18.216], [0.932, 4.36, 18.838], [9.715, 3.08, 23.561], [2.716, 9.802, 22.175], [9.868, 7.146, 19.703], [6.212, 3.077, 23.56], [1.08, 8.181, 19.394], [0.965, 7.035, 23.934], [9.718, 8.329, 23.562], [4.6, 9.73, 18.673], [2.715, 1.829, 21.975], [6.51, 8.811, 18.94], [4.465, 0.415, 22.46], [4.463, 5.663, 22.454], [7.779, 9.613, 17.555], [6.218, 7.075, 21.971], [4.475, 5.777, 20.343], [7.961, 1.782, 23.932], [9.827, 1.597, 19.68], [3.302, 8.125, 17.758], [6.125, 1.908, 19.841], [7.966, 7.032, 23.927], [0.964, 5.668, 22.458], [6.101, 7.07, 19.864], [0.961, 4.229, 23.987], [9.831, 3.139, 18.31], [4.392, 3.674, 16.673], [6.472, 3.24, 18.329], [4.463, 4.223, 23.982], [3.263, 1.927, 16.614], [2.694, 5.55, 18.376], [9.721, 1.831, 21.977], [2.716, 8.327, 23.56], [4.319, 8.316, 20.097], [9.315, 0.424, 18.09], [3.106, 0.603, 18.168], [7.95, 1.095, 20.344], [7.963, 4.224, 23.983], [5.831, 6.0, 18.196], [9.717, 9.801, 22.174], [9.105, 8.228, 18.186], [4.518, 0.577, 20.322], [6.214, 4.549, 22.168], [4.508, 4.546, 18.524], [4.604, 7.427, 15.402], [4.466, 7.03, 23.927], [2.714, 7.078, 21.974], [9.726, 7.081, 21.974], [4.861, 1.533, 15.328], [7.964, 5.664, 22.456], [0.988, 5.803, 20.377], [2.712, 4.551, 22.172], [7.965, 0.413, 22.46], [4.467, 9.472, 23.985], [7.964, 9.473, 23.986], [0.967, 9.477, 23.99], [6.402, 2.026, 16.494], [6.661, 0.413, 13.34], [0.738, 7.772, 16.743], [4.891, 9.675, 16.618], [2.659, 0.317, 13.69], [4.007, 5.043, 14.715], [10.273, 5.897, 18.152], [7.604, 3.139, 15.435], [8.03, 5.229, 17.101], [8.486, 2.456, 12.135], [1.039, 1.432, 10.643], [7.274, 4.325, 13.191], [9.901, 1.826, 15.901], [0.005, 9.012, 10.946], [0.256, 5.894, 14.854], [2.259, 2.973, 18.094], [0.988, 3.036, 20.298]]}, "structure_after_r2SCAN": {"cell_angstrom": [10.5, 10.5, 29.0], "elements": "Si Si Si O O Si O Si O O O O O Si O Si O Si O O O Si O O Si O O O O O Si Si Si O Si Si O Si O O O O Si O Si O O O O O Si Si O O O Si Si O O O Si O O Si O O O O O O O O O O Hf O Hf Hf Hf O O Hf O O O O O O Hf Hf O Hf Hf O O Hf Hf O O Hf Hf Hf O O O Hf O Hf O Hf Hf O O O O O Hf O O Hf O O O O O O O O O O Hf O O O O O Hf O O Hf O O O Hf Ba Sr O Sr Sr O O Ba O Ba Sr Ba O O O O", "tags": "0111111110000101010111011111001000110011111001111100000000010000100101112111222211211221122121221212212121112212111211221111212112112221212222211111111111111111", "positions_angstrom": [[6.223, 4.49, 6.378], [5.896, 4.401, 9.435], [8.211, 2.64, 10.546], [4.841, 3.839, 12.674], [6.446, 7.922, 13.427], [1.478, 5.568, 10.814], [0.936, 4.732, 9.501], [7.694, 7.622, 12.454], [7.202, 7.097, 11.027], [4.187, 0.811, 5.727], [7.568, 8.087, 5.829], [6.368, 3.982, 7.906], [7.666, 4.291, 5.63], [3.671, 8.566, 15.994], [9.73, 7.758, 7.31], [4.192, 9.559, 10.964], [4.166, 2.169, 7.922], [10.178, 9.2, 12.565], [9.373, 4.705, 7.565], [6.588, 9.335, 10.336], [6.292, 5.704, 14.795], [10.311, 6.352, 13.372], [4.89, 8.663, 6.183], [0.377, 5.623, 12.003], [6.148, 7.293, 14.942], [5.636, 5.956, 9.595], [7.167, 8.013, 15.946], [4.537, 8.114, 10.298], [3.679, 10.112, 8.021], [10.27, 10.38, 7.038], [7.259, 10.318, 9.265], [9.988, 9.17, 8.052], [6.169, 7.696, 6.638], [6.127, 0.39, 8.203], [6.06, 7.591, 9.865], [3.804, 3.59, 11.469], [9.416, 6.224, 5.281], [9.2, 7.764, 5.776], [9.52, 3.074, 9.647], [2.814, 2.344, 11.688], [0.287, 7.934, 13.375], [8.669, 6.435, 13.055], [1.393, 8.595, 10.172], [8.571, 9.499, 8.729], [10.389, 3.931, 8.577], [2.384, 9.048, 15.188], [7.795, 1.175, 9.996], [7.132, 3.841, 10.384], [1.752, 7.053, 10.255], [8.55, 9.024, 12.551], [9.216, 4.729, 5.934], [3.746, 9.859, 6.401], [6.428, 7.874, 8.262], [5.076, 3.48, 5.773], [2.205, 9.547, 5.86], [0.645, 10.102, 5.705], [0.906, 2.618, 6.035], [0.977, 9.071, 8.672], [0.717, 1.18, 5.233], [4.611, 3.589, 10.028], [3.995, 2.358, 6.301], [5.842, 6.102, 6.34], [2.51, 2.918, 5.909], [4.596, 0.791, 8.684], [4.467, 0.554, 10.251], [0.59, 2.769, 7.655], [10.373, 3.712, 5.358], [2.501, 9.57, 10.83], [10.183, 8.895, 5.01], [4.521, 9.782, 12.487], [0.192, 0.113, 13.053], [2.823, 4.946, 11.414], [9.656, 4.488, 21.885], [7.497, 0.421, 15.707], [2.626, 7.086, 19.484], [1.848, 2.005, 15.098], [0.907, 0.353, 22.178], [6.156, 8.262, 23.275], [2.652, 3.015, 23.277], [6.156, 9.735, 21.886], [7.898, 6.186, 19.928], [2.553, 1.76, 19.593], [6.155, 1.763, 21.692], [0.936, 0.492, 19.986], [4.306, 3.004, 19.639], [4.404, 1.718, 23.65], [0.905, 1.723, 23.65], [6.091, 0.654, 17.942], [0.88, 4.323, 18.54], [9.655, 3.017, 23.278], [2.657, 9.738, 21.892], [9.791, 7.086, 19.453], [6.152, 3.014, 23.277], [1.0, 8.134, 19.156], [0.905, 6.971, 23.651], [9.658, 8.266, 23.279], [4.526, 9.683, 18.419], [2.656, 1.766, 21.692], [6.431, 8.775, 18.686], [4.405, 0.352, 22.177], [4.403, 5.6, 22.171], [7.698, 9.587, 17.307], [6.158, 7.012, 21.688], [4.406, 5.721, 20.064], [7.901, 1.719, 23.648], [9.785, 1.534, 19.374], [3.179, 8.107, 17.501], [6.076, 1.854, 19.582], [7.906, 6.969, 23.644], [0.904, 5.605, 22.174], [6.031, 7.02, 19.582], [0.901, 4.166, 23.704], [9.823, 3.073, 17.978], [4.448, 3.59, 16.416], [6.45, 3.203, 18.102], [4.404, 4.16, 23.698], [3.218, 1.908, 16.376], [2.636, 5.541, 18.075], [9.661, 1.768, 21.694], [2.656, 8.264, 23.277], [4.25, 8.258, 19.822], [9.288, 0.366, 17.783], [3.033, 0.576, 17.906], [7.907, 1.025, 20.04], [7.904, 4.161, 23.7], [5.723, 5.964, 17.914], [9.658, 9.738, 21.89], [9.014, 8.187, 17.962], [4.461, 0.523, 20.044], [6.154, 4.485, 21.885], [4.417, 4.492, 18.289], [4.491, 7.391, 15.161], [4.407, 6.967, 23.644], [2.654, 7.015, 21.69], [9.666, 7.017, 21.691], [4.783, 1.455, 15.088], [7.904, 5.6, 22.173], [0.924, 5.74, 20.092], [2.652, 4.488, 21.889], [7.905, 0.35, 22.177], [4.407, 9.408, 23.702], [7.904, 9.41, 23.703], [0.908, 9.414, 23.707], [6.309, 2.025, 16.274], [6.638, 0.377, 13.21], [0.656, 7.795, 16.562], [4.817, 9.617, 16.369], [2.688, 0.342, 13.553], [3.89, 5.012, 14.533], [10.21, 5.866, 17.888], [7.541, 3.099, 15.214], [7.96, 5.18, 16.911], [8.598, 2.476, 12.075], [0.774, 1.413, 10.785], [7.204, 4.282, 13.098], [9.821, 1.784, 15.575], [0.041, 8.989, 10.981], [0.176, 5.729, 14.764], [2.331, 3.016, 17.861], [0.93, 2.99, 19.994]]}, "run_times": ["melt and quench of 2 cells with the learned potential PET-MAD, 64 runs (160 atoms): 2,020 to 5,320 s each on 4 vCPUs (AMD EPYC, Intel Xeon).", "r²SCAN relaxation, 127 runs (160 atoms): 115 to 1,219 s each on 16 vCPUs (AMD EPYC, Intel Xeon).", "HSE06 single point, 4 runs (160 atoms): 393 to 486 s each on 16 vCPUs (AMD EPYC)."]}